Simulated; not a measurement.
{"formula": "Ca3CuRhO6", "space_group": "C2/c", "property": "infrared spectrum", "method": {"name": "PBEsol+U (U = 7 eV on Cu and 3.5 eV on Rh), from the harmonic vibrations at Γ and the Born charges", "program": "dft", "known_error": "In our tests of r²SCAN on 200 measured infrared and Raman lines of 41 crystals, half of the frequencies were within 1.6% and nine in ten within 7%, soft ones worst, but no intensity was compared with a measurement; none of those tests was on a magnet or was in PBEsol+U."}, "notes": ["Those differ slightly, which adds to the error of any difference between the runs, and can by itself fail a check.", "By symmetry, the optical modes are 14Ag + 16Bg, seen in Raman spectra alone; and 16Au + 17Bu, seen in infrared spectra alone.", "Only a few kinds of bond are examined in naming a mode's motion, so it may also stretch others.", "The lines are at their harmonic, transverse frequencies. Stability away from Γ wasn't calculated. Intensities are areas, averaged over directions and for a mole of the formula as it's written. A relative one has the largest as 100, and is null where symmetry forbids the line. Brackets give the direction of the field that is absorbed. Only the main shares of the kinetic energy are given.", "The remaining notes are on the crystal's structure and ground state.", "r²SCAN binds monovalent Cu in oxides too weakly against divalent Cu and the metal, by about 0.1 eV for each Cu atom in our test against measurement. So it makes Cu₂O unstable against CuO and Cu, though the real one is stable.", "r²SCAN can choose the wrong magnetic order, or give one to a crystal that really has none."], "caution": "The crystal's structure or ground state is in some doubt; see the notes after the results.", "structure": {"cell": {"a": 8.927, "b": 9.236, "c": 6.451, "beta": 90.76}, "sites": [["Ca", "4e", 0, 0.1015, 0.25], ["Ca", "8f", 0.1891, 0.4242, 0.3769], ["Cu", "4e", 0, 0.688, 0.25], ["Rh", "4c", 0.25, 0.25, 0], ["O", "8f", 0.0538, 0.3461, 0.0433], ["O", "8f", 0.142, 0.0686, 0.9337], ["O", "8f", 0.2153, 0.3171, 0.7051]], "relaxed_in": "r²SCAN", "starting_structure": "a measured one from the Crystallography Open Database"}, "values": {"infrared_active_lines": 33, "strongest_line_cm-1": 527, "its_intensity_km_per_mol": 1603, "total_intensity_km_per_mol": 8192, "highest_polar_longitudinal_frequency_cm-1": 639, "lines": [{"frequency_cm-1": 109, "symmetry": "Bg", "relative_intensity": null, "raman_active": true, "kinetic_energy": "Cu 49%, O 34%, Ca 17%"}, {"frequency_cm-1": 109, "symmetry": "Ag", "relative_intensity": null, "raman_active": true, "kinetic_energy": "Cu 87%"}, {"frequency_cm-1": 117, "symmetry": "Au (∥ b)", "relative_intensity": 0, "raman_active": false, "kinetic_energy": "Cu 61%, Ca 23%"}, {"frequency_cm-1": 124, "symmetry": "Bu (⊥ b)", "relative_intensity": 2, "raman_active": false, "kinetic_energy": "Rh 39%, O 31%, Ca 28%"}, {"frequency_cm-1": 147, "symmetry": "Bu (⊥ b)", "relative_intensity": 4, "raman_active": false, "kinetic_energy": "Ca 58%, Rh 19%"}, {"frequency_cm-1": 150, "symmetry": "Bg", "relative_intensity": null, "raman_active": true, "kinetic_energy": "Ca 48%, O 26%, Cu 25%"}, {"frequency_cm-1": 154, "symmetry": "Au (∥ b)", "relative_intensity": 2, "raman_active": false, "kinetic_energy": "Rh 55%, Ca 24%, O 21%"}, {"frequency_cm-1": 157, "symmetry": "Bg", "relative_intensity": null, "raman_active": true, "kinetic_energy": "O 60%, Ca 40%"}, {"frequency_cm-1": 159, "symmetry": "Ag", "relative_intensity": null, "raman_active": true, "kinetic_energy": "Ca 92%"}, {"frequency_cm-1": 160, "symmetry": "Bu (⊥ b)", "relative_intensity": 4, "raman_active": false, "kinetic_energy": "Ca 64%, O 22%"}, {"frequency_cm-1": 172, "symmetry": "Au (∥ b)", "relative_intensity": 2, "raman_active": false, "kinetic_energy": "Ca 70%"}, {"frequency_cm-1": 172, "symmetry": "Ag", "relative_intensity": null, "raman_active": true, "kinetic_energy": "Ca 68%, O 32%"}, {"frequency_cm-1": 176, "symmetry": "Bu (⊥ b)", "relative_intensity": 7, "raman_active": false, "kinetic_energy": "Ca 61%, Cu 17%, O 16%"}, {"frequency_cm-1": 182, "symmetry": "Bg", "relative_intensity": null, "raman_active": true, "kinetic_energy": "Ca 68%, O 17%"}, {"frequency_cm-1": 187, "symmetry": "Au (∥ b)", "relative_intensity": 13, "raman_active": false, "kinetic_energy": "Rh 36%, Ca 34%, O 26%"}, {"frequency_cm-1": 188, "symmetry": "Ag", "relative_intensity": null, "raman_active": true, "kinetic_energy": "Ca 66%, O 34%"}, {"frequency_cm-1": 193, "symmetry": "Bg", "relative_intensity": null, "raman_active": true, "kinetic_energy": "O 53%, Ca 46%"}, {"frequency_cm-1": 195, "symmetry": "Bu (⊥ b)", "relative_intensity": 2, "raman_active": false, "kinetic_energy": "Ca 57%, Cu 28%"}, {"frequency_cm-1": 198, "symmetry": "Au (∥ b)", "relative_intensity": 33, "raman_active": false, "kinetic_energy": "Ca 57%, O 20%, Rh 19%"}, {"frequency_cm-1": 216, "symmetry": "Bg", "relative_intensity": null, "raman_active": true, "kinetic_energy": "Ca 50%, Cu 30%, O 21%"}, {"frequency_cm-1": 222, "symmetry": "Ag", "relative_intensity": null, "raman_active": true, "kinetic_energy": "O 79%, Ca 20%"}, {"frequency_cm-1": 228, "symmetry": "Bu (⊥ b)", "relative_intensity": 35, "raman_active": false, "kinetic_energy": "Ca 46%, Rh 32%, O 18%"}, {"frequency_cm-1": 232, "symmetry": "Ag", "relative_intensity": null, "raman_active": true, "kinetic_energy": "Ca 56%, O 35%"}, {"frequency_cm-1": 240, "symmetry": "Bg", "relative_intensity": null, "raman_active": true, "kinetic_energy": "Ca 77%"}, {"frequency_cm-1": 242, "symmetry": "Bu (⊥ b)", "relative_intensity": 7, "raman_active": false, "kinetic_energy": "O 57%, Ca 24%, Cu 16%"}, {"frequency_cm-1": 246, "symmetry": "Au (∥ b)", "relative_intensity": 2, "raman_active": false, "kinetic_energy": "Ca 55%, Rh 22%, O 21%"}, {"frequency_cm-1": 259, "symmetry": "Bg", "relative_intensity": null, "raman_active": true, "kinetic_energy": "Ca 86%"}, {"frequency_cm-1": 260, "symmetry": "Bu (⊥ b)", "relative_intensity": 13, "raman_active": false, "kinetic_energy": "Ca 65%, O 24%"}, {"frequency_cm-1": 270, "symmetry": "Au (∥ b)", "relative_intensity": 7, "raman_active": false, "kinetic_energy": "Ca 74%"}, {"frequency_cm-1": 271, "symmetry": "Ag", "relative_intensity": null, "raman_active": true, "kinetic_energy": "Ca 76%, O 24%"}, {"frequency_cm-1": 279, "symmetry": "Bg", "relative_intensity": null, "raman_active": true, "kinetic_energy": "Ca 52%, O 41%"}, {"frequency_cm-1": 290, "symmetry": "Bu (⊥ b)", "relative_intensity": 16, "raman_active": false, "kinetic_energy": "Cu 32%, O 31%, Rh 28%"}, {"frequency_cm-1": 295, "symmetry": "Au (∥ b)", "relative_intensity": 10, "raman_active": false, "kinetic_energy": "O 76%, Ca 20%"}, {"frequency_cm-1": 302, "symmetry": "Ag", "relative_intensity": null, "raman_active": true, "kinetic_energy": "O 92%"}, {"frequency_cm-1": 319, "symmetry": "Au (∥ b)", "relative_intensity": 6, "raman_active": false, "kinetic_energy": "O 83%"}, {"frequency_cm-1": 326, "symmetry": "Bu (⊥ b)", "relative_intensity": 15, "raman_active": false, "kinetic_energy": "O 66%, Rh 17%, Ca 15%"}, {"frequency_cm-1": 332, "symmetry": "Ag", "relative_intensity": null, "raman_active": true, "kinetic_energy": "O 99%", "motion": "stretches Cu–O"}, {"frequency_cm-1": 335, "symmetry": "Bg", "relative_intensity": null, "raman_active": true, "kinetic_energy": "O 79%"}, {"frequency_cm-1": 345, "symmetry": "Bu (⊥ b)", "relative_intensity": 2, "raman_active": false, "kinetic_energy": "O 82%"}, {"frequency_cm-1": 345, "symmetry": "Bg", "relative_intensity": null, "raman_active": true, "kinetic_energy": "O 86%"}, {"frequency_cm-1": 345, "symmetry": "Au (∥ b)", "relative_intensity": 4, "raman_active": false, "kinetic_energy": "O 82%"}, {"frequency_cm-1": 374, "symmetry": "Bu (⊥ b)", "relative_intensity": 16, "raman_active": false, "kinetic_energy": "O 83%"}, {"frequency_cm-1": 389, "symmetry": "Au (∥ b)", "relative_intensity": 2, "raman_active": false, "kinetic_energy": "O 93%"}, {"frequency_cm-1": 394, "symmetry": "Ag", "relative_intensity": null, "raman_active": true, "kinetic_energy": "O 96%"}, {"frequency_cm-1": 399, "symmetry": "Au (∥ b)", "relative_intensity": 10, "raman_active": false, "kinetic_energy": "O 88%"}, {"frequency_cm-1": 400, "symmetry": "Bg", "relative_intensity": null, "raman_active": true, "kinetic_energy": "O 85%", "motion": "stretches Cu–O"}, {"frequency_cm-1": 417, "symmetry": "Bu (⊥ b)", "relative_intensity": 30, "raman_active": false, "kinetic_energy": "O 80%", "motion": "stretches Cu–O"}, {"frequency_cm-1": 446, "symmetry": "Bg", "relative_intensity": null, "raman_active": true, "kinetic_energy": "O 70%, Cu 27%", "motion": "stretches Cu–O"}, {"frequency_cm-1": 447, "symmetry": "Bu (⊥ b)", "relative_intensity": 36, "raman_active": false, "kinetic_energy": "O 78%, Cu 18%", "motion": "stretches Cu–O"}, {"frequency_cm-1": 468, "symmetry": "Ag", "relative_intensity": null, "raman_active": true, "kinetic_energy": "O 100%", "motion": "stretches Cu–O"}, {"frequency_cm-1": 498, "symmetry": "Au (∥ b)", "relative_intensity": 2, "raman_active": false, "kinetic_energy": "O 94%", "motion": "stretches Cu–O"}, {"frequency_cm-1": 527, "symmetry": "Bu (⊥ b)", "relative_intensity": 100, "raman_active": false, "kinetic_energy": "O 75%, Rh 23%", "motion": "stretches Rh–O"}, {"frequency_cm-1": 528, "symmetry": "Au (∥ b)", "relative_intensity": 22, "raman_active": false, "kinetic_energy": "O 79%, Rh 21%", "motion": "stretches Rh–O"}, {"frequency_cm-1": 537, "symmetry": "Bu (⊥ b)", "relative_intensity": 24, "raman_active": false, "kinetic_energy": "O 84%, Rh 16%", "motion": "stretches Rh–O"}, {"frequency_cm-1": 565, "symmetry": "Bg", "relative_intensity": null, "raman_active": true, "kinetic_energy": "O 100%", "motion": "stretches Rh–O"}, {"frequency_cm-1": 569, "symmetry": "Au (∥ b)", "relative_intensity": 38, "raman_active": false, "kinetic_energy": "O 81%, Rh 17%", "motion": "stretches Rh–O"}, {"frequency_cm-1": 573, "symmetry": "Ag", "relative_intensity": null, "raman_active": true, "kinetic_energy": "O 100%", "motion": "stretches Rh–O"}, {"frequency_cm-1": 574, "symmetry": "Au (∥ b)", "relative_intensity": 17, "raman_active": false, "kinetic_energy": "O 83%, Rh 17%", "motion": "stretches Rh–O"}, {"frequency_cm-1": 582, "symmetry": "Bu (⊥ b)", "relative_intensity": 27, "raman_active": false, "kinetic_energy": "O 81%, Rh 17%", "motion": "stretches Rh–O"}, {"frequency_cm-1": 588, "symmetry": "Ag", "relative_intensity": null, "raman_active": true, "kinetic_energy": "O 99%", "motion": "stretches Rh–O"}, {"frequency_cm-1": 597, "symmetry": "Bg", "relative_intensity": null, "raman_active": true, "kinetic_energy": "O 100%", "motion": "stretches Rh–O"}, {"frequency_cm-1": 616, "symmetry": "Bg", "relative_intensity": null, "raman_active": true, "kinetic_energy": "O 100%", "motion": "stretches Rh–O"}, {"frequency_cm-1": 637, "symmetry": "Ag", "relative_intensity": null, "raman_active": true, "kinetic_energy": "O 100%", "motion": "stretches Rh–O"}]}, "ground_state": {"method": "r²SCAN", "program": "dft", "energy_above_hull_meV_per_atom": 20, "magnetic_order": "ferrimagnetic"}, "notes_on_the_results": {"notes": ["In r²SCAN the gap is under 0.3 eV, so the crystal was relaxed again in PBEsol+U, with a U of 7 eV on Cu and 3.5 eV on Rh. These results are for that crystal, and the structure that is given is the one from which it began. The new cell is 1.6% smaller, and its gap on the k-mesh is 0.42 eV.", "The Born charges, as means over directions and each element's atoms, are 2.67 for Ca, 1.66 for Cu, 3.51 for Rh and −2.20 for O. A line's dipole needn't follow from the mean Born charges, since their principal values run from 2.03 to 3.27 for Ca, from 0.50 to 3.04 for Cu, from 1.52 to 4.89 for Rh and from −3.37 to −1.34 for O.", "The remaining notes are on the crystal's structure and ground state.", "Without a U, the gap in r²SCAN of a compound with moments on an open d shell can be several times too narrow.", "The ground state leaves out spin–orbit coupling, which is strong on Rh, and can change or remove the moments, and with them the order and any gap."]}, "run_times": {"this_property": ["PBEsol+U single point, 8 runs (22 atoms, spin-polarised): from 14 s (24 k-points, light settings) to 29 s (36 k-points) on 4 vCPUs (AMD EPYC), summing to 2.7 min.", "PBEsol+U single point, 2 runs (22 atoms, spin-polarised): 19 s (144 k-points) and 37 s (192 k-points) on 16 vCPUs (AMD EPYC).", "PBEsol+U search for the lowest filling of the orbitals, 2 runs (22 atoms, 12 k-points, spin-polarised, light settings): 12 to 93 s each on 4 vCPUs (AMD EPYC).", "PBEsol+U single point, 2 runs (22 atoms, spin-polarised): 23 s (24 k-points, light settings) and 39 s (36 k-points) on 4 vCPUs (AMD EPYC).", "PBEsol+U relaxation (22 atoms, 96 k-points, spin-polarised, 7 steps): 47 s on 16 vCPUs (AMD EPYC).", "PBEsol+U single point with band energies, 2 runs (22 atoms, 144 k-points, spin-polarised): 21 s (bands at 11 k-points) and 55 s (bands at 140 k-points) on 16 vCPUs (AMD EPYC).", "PBEsol+U DFPT Γ-point phonons, permittivity and Born charges with their ground state (22 atoms, 144 k-points, 8×8×8 k-mesh for the field's response in a reduced basis, spin-polarised): 46 min on 32 vCPUs (AMD EPYC).", "Together these used 26 vCPU-hours."]}}